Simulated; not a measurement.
{"formula": "Sc2Zn16Si", "space_group": "R3m", "property": "Bader charges", "method": {"name": "r²SCAN, with Bader's analysis of the density", "program": "our DFT code", "known_error": "In our tests on over 100 crystals, our DFT code's and VASP's mean charges of an element differed by 0.01 e in the median, and by about 0.3 e at most, in perchlorates, where our DFT code's match a calculation with all the electrons."}, "notes": ["Sites are numbered by element in the order of the structure's list, and are given only where an element's atoms differ by 0.05 e or more.", "A Bader charge is not an oxidation state: in a salt it's usually smaller, and in an alloy it also counts how the atoms share the space.", "Our own script averages the atoms' charges, and gives any maximum of the density on a bond between two like atoms of a non-metal or metalloid to those atoms.", "Electrons between the atoms, as in an electride, count as an atom's unless the density has a maximum there."], "values": {"mean_charges_e": {"Sc": 1.52, "Zn": -0.15, "Si": -0.59}, "charges_of_unlike_sites_e": {"Zn1": -0.02, "Zn2": -0.2, "Zn3": -0.11, "Zn4": -0.16, "Zn5": -0.17}, "mean_basin_volumes_Å3": {"Sc": 12.7, "Zn": 15.0, "Si": 19.3}}, "structure": {"cell": {"a": 8.801, "c": 12.718}, "sites": [["Sc", "3a", 0, 0, 0], ["Sc", "3a", 0, 0, 0.3416], ["Zn", "3a", 0, 0, 0.5808], ["Zn", "9b", 0.1624, 0.8376, 0.1627], ["Zn", "9b", 0.1637, 0.8363, 0.5053], ["Zn", "9b", 0.1729, 0.8271, 0.8482], ["Zn", "18c", 0.0197, 0.3526, 0.3386], ["Si", "3a", 0, 0, 0.7765]], "relaxed_in": "r²SCAN", "starting_structure": "a calculated one from the Alexandria database"}, "ground_state": {"method": "r²SCAN", "program": "our DFT code", "energy_above_hull_meV_per_atom": 35, "magnetic_order": "none"}, "run_times": {"this_property": ["Our DFT code, r²SCAN single point with Bader charges (19 atoms, 400 k-points): 36 s on 16 vCPUs (Intel Xeon)."]}}